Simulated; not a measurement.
{"title": "On amorphous HfOF₂, Sn(acac)₂ hands one acac to one Hf atom, and leaves with one of the surface's halogen atoms", "sort": "barrier of a ligand exchange", "process": "A model of a step in thermal atomic layer etching. Materials and reagents are varied systematically, so this pair needn't be a known or workable etch.", "equation": "F* + Sn(acac)₂ → acac* + SnF(acac)", "notation": "A star marks what is bound to the surface. Each gas is the one written molecule, though some would condense or form dimers, as those of Al and Ga do strongly. acac is acetylacetonate.", "surface": "amorphous HfOF₂. The reacting atom is one of the top Hf atoms, chosen for its bonds to F. It starts with 6 F as neighbours, of which 1 F is terminal. Only paths that hand the ligand to that atom were searched. A deeper search found a form 0.24 eV lower in r²SCAN+rVV10, from which no path was sought.", "series": [{"series": "On fluorides and fluorinated surfaces, Sn(acac)₂ hands one acac to a metal atom, and leaves with one of the surface's halogen atoms", "what_changes": "the surface", "here": "amorphous HfOF₂"}], "method": {"slab": "The slab is the lowest of 16 melts that were quenched within about 25 ps by the learned potential PET-MAD with D3(BJ). Both its sides were relaxed in r²SCAN+rVV10 before its lowest atoms were held. For this record DFT relaxed all but the 36 held atoms of the slab's 104 (Hf₂₆O₂₆F₅₂), in a periodic cell of 11.80 by 11.80 Å at 90° (1.39 nm²) that is 30 Å high.", "dft": "Plane-wave PAW DFT, with a cutoff of 570 eV (around which the plane waves fade out), the Γ point alone, Gaussian smearing of 0.02 eV and a dipole correction. Each gas is one molecule in a box, at the same cutoff. Structures were converged on r²SCAN+rVV10's own forces, to 0.03 eV/Å unless a doubt says otherwise, by our optimiser, in which a learned potential only chooses the next point. Each energy is then a single point with a search for lower electronic states, magnetic ones included. The values in HSE06-D3(BJ), rev-vdW-DF2, RPBE and ωB97M-V are such single points on r²SCAN+rVV10's structures, and not those methods' own minima or saddles. RPBE has no dispersion term, so can put a state that dispersion binds, as it does a large adsorbed molecule, far too high.", "search": "Paths were searched with the potential PET-MAD (PET-MAD-S 1.6, learned from r²SCAN without spin), with D3(BJ) added. From 60 choices of reacting atoms it relaxed 288 poses with the bonds half made, tried to climb from 56 of them to saddles, and drove the bonds from 20 other starts, and found 16 paths, repeats included. The choices were of these sorts: Sn goes to a terminal F of the same Hf atom; Sn goes to a bridging F of the same Hf atom; Sn goes to a terminal F that isn't bonded to that Hf atom; Sn goes to a bridging F that isn't bonded to that Hf atom. One of the lowest paths was then tried in DFT. Each saddle has a negative curvature in DFT, and was followed down on both sides. A lower path, or another reaction altogether, may exist. Any barrier between the gas and the path's start wasn't searched for in DFT. Where a path's products lie above its saddle, it was ranked mostly by their energy in the potential. The potential also searched for deeper bound states, from about 30 starts in which the ligand had already passed.", "zero_point_terms": "They are harmonic, from the vibrations of 14 atoms at and around the reacting bonds, with all the others held. None is given for a value whose free molecule isn't wholly among those atoms.", "warnings": "The optimiser's points go through the program's interface for dynamics, which can warn of a trajectory's energy whenever the search jumps to an unrelated structure. A real change of electronic state at a given structure shows against its single point, and is then listed as a doubt."}, "known_errors": ["This sort missed our check against the temperatures at which chlorosilanes begin to exchange Cl for F on fluoride powders, which tests only an order. Over 14 cases, the path's highest point over the free reagent in r²SCAN+rVV10 put 16 of 22 like pairs (73%) in the measured order, where the mark was 75% and chance gives 50%. No other reagent or sort of surface was tested. Si(CH₃)₄, which doesn't react, lay above SiCl₄ on 5 of the 5 fluorides that have both values, where the mark was 5 of 6. No single step's measured barrier was found.", "A search with twice the effort and another seed led DFT to a highest saddle or a product over 0.1 eV lower in 8 of 28 repeated cases (by up to 1.19 eV), and to another sort of outcome in 3. On bare oxides alone, it found a lower one in 4 of 7. A finer k-mesh changed 14 cases' energies by 0.003 eV on average (0.4% of their mean size), and by at most 0.01.", "Molecules and crystals passed our check of the changes between like cases, against measured or tabulated enthalpies, which include the vibrations that these energies lack. r²SCAN+rVV10's mean errors, with their shares of the enthalpies' mean size, were 0.17 eV (5%) for 19 sublimations of halides, 0.10 eV (9%) for 13 gaseous dimers and adducts, 0.31 eV (33%) for 9 gas reactions that each exchange two to four F for Cl (half of it from InF₃ alone) and 0.33 eV (35%) for 4 reactions that form gaseous acetylacetonates. In the first two groups its values mostly lie above the enthalpies. On r²SCAN+rVV10's structures the four shares were 4, 8, 50 and 52% in HSE06-D3(BJ); 11, 10, 39 and 46% in rev-vdW-DF2; 43, 42, 41 and 53% in RPBE; 4, 5, 35 and 24% in ωB97M-V.", "Energies are electronic ones, extrapolated to no smearing, with no zero-point, thermal or entropy terms and no spin–orbit coupling. They hold for this slab and coverage, and the slab's size wasn't varied for this case."], "doubts": ["An amorphous surface has many unlike sites, and this is one site of one small model.", "Some of these results are doubtful; see the notes after them."], "reacting_bonds": {"site_and_mechanism": "Sn goes to a terminal F of the same Hf atom", "bonds_to_form": ["O126–Hf59", "Sn105–F48"], "bonds_to_break": ["Sn105–O120", "Sn105–O126"], "bonds_free_to_break_or_stay": ["F48–Hf59"]}, "outcome": "One saddle was found on the path. This path's largest rise is from the path's end to the products apart. Off this path, a larger rise is the leaving molecule's desorption (with any later settling of the surface), after the exchange, from the most strongly bound state that a separate search found.", "values": [{"quantity": "barrier", "definition": "The energy of the saddle less that of the path's start.", "eV": {"r²SCAN+rVV10": 0.19, "HSE06-D3(BJ)": 0.2, "rev-vdW-DF2": 0.18, "RPBE": 0.15, "ωB97M-V": 0.2}, "agreement": "The slab's 4 methods with dispersion span 0.02 eV, or 11% of r²SCAN+rVV10's value.", "zero_point_term_to_add_eV": {"r²SCAN+rVV10": -0.01}}, {"quantity": "saddle's energy from the gas", "definition": "The energy of the saddle less that of the reactants apart. It's negative where the saddle lies below the gas's level.", "eV": {"r²SCAN+rVV10": -1.14, "HSE06-D3(BJ)": -1.12, "rev-vdW-DF2": -0.92, "RPBE": 0.41, "ωB97M-V": -1.23}, "agreement": "The slab's 4 methods with dispersion agree on the sign, and span 0.31 eV, or 27% of r²SCAN+rVV10's value. RPBE, without dispersion, has the opposite sign to r²SCAN+rVV10."}, {"quantity": "reverse barrier", "definition": "The energy of the saddle less that of the path's end.", "eV": {"r²SCAN+rVV10": 0.64, "HSE06-D3(BJ)": 0.62, "rev-vdW-DF2": 0.56, "RPBE": 0.57, "ωB97M-V": 0.63}, "agreement": "The slab's 4 methods with dispersion span 0.08 eV, or 12% of r²SCAN+rVV10's value.", "zero_point_term_to_add_eV": {"r²SCAN+rVV10": -0.03}}, {"quantity": "largest rise", "definition": "Each method's own largest rise from one state to a later one, between the reactants and the products, among the path's states that it calculated. In r²SCAN+rVV10 it's from the path's end to the products apart.", "eV": {"r²SCAN+rVV10": 0.93, "HSE06-D3(BJ)": 0.85, "rev-vdW-DF2": 0.74, "RPBE": 0.41, "ωB97M-V": 0.97}, "agreement": "The slab's 4 methods with dispersion span 0.23 eV, or 25% of r²SCAN+rVV10's value."}, {"quantity": "adsorption energy", "definition": "The energy of the path's start less that of the reactants apart. It's negative where the gas binds, before it reacts. Only places near the reacting sites were searched.", "eV": {"r²SCAN+rVV10": -1.33, "HSE06-D3(BJ)": -1.31, "rev-vdW-DF2": -1.1, "RPBE": 0.26, "ωB97M-V": -1.42}, "agreement": "The slab's 4 methods with dispersion agree on the sign, and span 0.32 eV, or 24% of r²SCAN+rVV10's value. RPBE, without dispersion, has the opposite sign to r²SCAN+rVV10."}, {"quantity": "reaction energy", "definition": "The energy of the products apart less that of the reactants apart. It's negative where the step releases energy. The surface after was relaxed from this path's end, and may not be in its lowest form.", "eV": {"r²SCAN+rVV10": -0.85, "HSE06-D3(BJ)": -0.88, "rev-vdW-DF2": -0.74, "RPBE": -0.47, "ωB97M-V": -0.89}, "agreement": "The slab's 4 methods with dispersion agree on the sign, and span 0.15 eV, or 18% of r²SCAN+rVV10's value. RPBE, without dispersion, has the same sign as r²SCAN+rVV10."}, {"quantity": "reaction energy before anything leaves", "definition": "The energy of the path's end less that of the reactants apart.", "eV": {"r²SCAN+rVV10": -1.78, "HSE06-D3(BJ)": -1.74, "rev-vdW-DF2": -1.48, "RPBE": -0.16, "ωB97M-V": -1.86}, "agreement": "The slab's 4 methods with dispersion agree on the sign, and span 0.38 eV, or 21% of r²SCAN+rVV10's value. RPBE, without dispersion, has the same sign as r²SCAN+rVV10."}, {"quantity": "desorption energy of what leaves", "definition": "The energy of the products apart less that of the path's end. It includes the surface's relaxation afterwards, and no barrier to it was searched for.", "eV": {"r²SCAN+rVV10": 0.93, "HSE06-D3(BJ)": 0.85, "rev-vdW-DF2": 0.74, "RPBE": -0.31, "ωB97M-V": 0.97}, "agreement": "The slab's 4 methods with dispersion agree on the sign, and span 0.23 eV, or 25% of r²SCAN+rVV10's value. RPBE, without dispersion, has the opposite sign to r²SCAN+rVV10."}, {"quantity": "reaction energy once the surface has settled", "definition": "The same equation's energy, with the surface after in the lowest form that a separate search found for the ligand on that atom. It was relaxed by DFT, at a cutoff of 570 eV throughout, and no path to it was calculated. This record's doubts don't cover that form. It counts from the lower form of the starting surface, and not from the path's own. In that form, 1 of the surface's own F has gone to a new site, and that state's energy includes this, on which the methods can differ much. Any moves count from a rebuilt surface, 0.24 eV below the prepared one in r²SCAN+rVV10, in which the Hf atom has moved 2.1 Å and has 6 F and 1 O as neighbours. r²SCAN+rVV10 chose those forms, and in RPBE the path's own starting surface is lower, and in RPBE the path's own product is lower.", "eV": {"r²SCAN+rVV10": -1.19, "rev-vdW-DF2": -1.05, "RPBE": -0.28, "HSE06-D3(BJ)": -1.24, "ωB97M-V": -1.25}, "agreement": "The slab's 4 methods with dispersion agree on the sign, and span 0.20 eV, or 17% of r²SCAN+rVV10's value. RPBE, without dispersion, has the same sign as r²SCAN+rVV10."}, {"quantity": "energy of the deepest bound state that a separate search found", "definition": "From the reactants apart. The potential proposed it, and DFT relaxed it. The way into it wasn't calculated. In it the exchange is done, and the molecule that is to leave is still adsorbed. It has the bonds F17–Sn105 2.42, F48–Hf53 2.11, F48–Sn105 2.14, Hf59–O120 2.06, Hf59–O126 2.08, Sn105–O106 2.17 and Sn105–O112 2.10 Å.", "eV": {"r²SCAN+rVV10": -3.01, "HSE06-D3(BJ)": -3.03, "rev-vdW-DF2": -2.57, "RPBE": -0.92, "ωB97M-V": -3.14}, "agreement": "The slab's 4 methods with dispersion agree on the sign, and span 0.57 eV, or 19% of r²SCAN+rVV10's value. RPBE, without dispersion, has the same sign as r²SCAN+rVV10."}, {"quantity": "rise from that state", "definition": "The energy of the leaving gas and the surface after the step, less that state's. It is the leaving molecule's desorption (with any later settling of the surface), after the exchange, from the most strongly bound state that a separate search found. It matters only if the molecule reaches that state. The other values count from the path's own states.", "eV": {"r²SCAN+rVV10": 2.16, "HSE06-D3(BJ)": 2.14, "rev-vdW-DF2": 1.83, "RPBE": 0.45, "ωB97M-V": 2.25}, "agreement": "The slab's 4 methods with dispersion span 0.42 eV, or 19% of r²SCAN+rVV10's value."}], "rate_constants": {"about": "log₁₀ of rates in s⁻¹ over one saddle at one site, by harmonic transition-state theory. Each takes its method's energies, and r²SCAN+rVV10's quantum vibrations of the atoms that the zero-point terms cover, with those under 50 cm⁻¹ raised to that. The spread is that of the methods with dispersion. It isn't the whole error, since tunnelling, other paths, anharmonic motion and the other atoms' entropy are left out. None is given where a barrier is too low for the theory, or from a molecule that the method binds by under 3kT. They haven't been checked against measurements, and aren't rates of growth or etching.", "tables": [{"of": "From the path's start over the saddle. The molecule can desorb instead, so this doesn't rank gases by how readily they react. The products lie above this saddle, so the whole step can be far slower.", "rates": [{"celsius": 150, "log10_per_second": {"r²SCAN+rVV10": 10.3, "HSE06-D3(BJ)": 10.3, "rev-vdW-DF2": 10.5, "RPBE": null, "ωB97M-V": 10.3}, "spread_in_decades": 0.2}, {"celsius": 250, "log10_per_second": {"r²SCAN+rVV10": 10.7, "HSE06-D3(BJ)": 10.7, "rev-vdW-DF2": 10.9, "RPBE": null, "ωB97M-V": 10.7}, "spread_in_decades": 0.2}, {"celsius": 350, "log10_per_second": {"r²SCAN+rVV10": 11.0, "HSE06-D3(BJ)": 11.0, "rev-vdW-DF2": 11.2, "RPBE": null, "ωB97M-V": 11.0}, "spread_in_decades": 0.2}]}, {"of": "Backwards from the path's end over the saddle. The molecule can desorb instead, so this doesn't rank gases by how readily they react.", "rates": [{"celsius": 150, "log10_per_second": {"r²SCAN+rVV10": 5.5, "HSE06-D3(BJ)": 5.8, "rev-vdW-DF2": 6.5, "RPBE": null, "ωB97M-V": 5.6}, "spread_in_decades": 1.0}, {"celsius": 250, "log10_per_second": {"r²SCAN+rVV10": 7.0, "HSE06-D3(BJ)": 7.2, "rev-vdW-DF2": 7.8, "RPBE": null, "ωB97M-V": 7.1}, "spread_in_decades": 0.8}, {"celsius": 350, "log10_per_second": {"r²SCAN+rVV10": 8.0, "HSE06-D3(BJ)": 8.1, "rev-vdW-DF2": 8.6, "RPBE": null, "ωB97M-V": 8.0}, "spread_in_decades": 0.6}]}]}, "notes": ["Where two minima follow each other on the path, the saddle between them wasn't located. They can differ in conformation or in bonding.", "Sn105–O120 parted between intermediate 1 and the path's end, along a rough scan that rose by 0.05 eV at most and stayed below the highest saddle."], "states": {"about": "All of these are r²SCAN+rVV10's, unless a key names another method. An atom's number is its place in the cell, and a bonded neighbour is any atom within about 1.3 times the sum of the covalent radii, which at a saddle can be a mere contact. Energies count from the surface before the step, with any arriving gas far away. An imaginary wavenumber is from DFT's curvature along a direction that the optimiser's model gave, so its size is a lower limit. Stiff vibrations are the harmonic ones above 1300 cm⁻¹, of the atoms around the reacting bonds alone. A slab's gap and edges are those of the whole thin slab at its k-points, surface states and underside included, so they aren't the material's own. Where a molecule has no bound empty level, its LUMO is a state of its box. The dipole is the whole cell's, and is positive where its positive end is on top.", "in_order": [{"state": "the surface before the step", "is": "a minimum", "lengths_Å": {"F48–Hf59": 1.87}, "bonded_neighbours_Å": {"F48": "Hf59 1.87", "Hf59": "F48 1.87, F14 2.01, F25 2.02, F28 2.05, F40 2.07, F46 2.12"}, "bader_charges_e": {"F48": -0.66, "Hf59": 2.9}, "gap_eV": {"r²SCAN+rVV10": 5.26, "HSE06-D3(BJ)": 6.54}, "band_edges_from_the_vacuum_eV": {"r²SCAN+rVV10": {"highest_filled": -8.98, "lowest_empty": -3.72}, "HSE06-D3(BJ)": {"highest_filled": -9.8, "lowest_empty": -3.26}}, "dipole_e_Å": -0.28}, {"state": "the arriving gas", "is": "a molecule of SnC₁₀H₁₄O₄", "lengths_Å": {"Sn105–O120": 2.26, "Sn105–O126": 2.15}, "stiff_vibrations_per_cm": [1401, 1563], "bonded_neighbours_Å": {"Sn105": "O112 2.15, O126 2.15, O106 2.26, O120 2.26", "O120": "C121 1.26, Sn105 2.26", "O126": "C124 1.28, Sn105 2.15"}, "bader_charges_e": {"Sn105": 1.45, "O120": -1.24, "O126": -1.25}, "homo_lumo_gap_eV": {"r²SCAN+rVV10": 3.75, "HSE06-D3(BJ)": 4.62}}, {"state": "the path's start", "is": "a minimum", "energy_eV": -1.33, "lengths_Å": {"O126–Hf59": 2.16, "Sn105–F48": 4.15, "Sn105–O120": 2.3, "Sn105–O126": 2.39, "F48–Hf59": 1.9}, "stiff_vibrations_per_cm": [1315, 1560], "bonded_neighbours_Å": {"F48": "Hf59 1.90", "Hf59": "F48 1.90, F25 2.09, F28 2.11, F14 2.11, F46 2.13, F40 2.13, O126 2.16", "Sn105": "O112 2.12, O106 2.23, O120 2.30, O126 2.39", "O120": "C121 1.26, Sn105 2.30", "O126": "C124 1.33, Hf59 2.16, Sn105 2.39"}, "bader_charges_e": {"F48": -0.7, "Hf59": 2.9, "Sn105": 1.5, "O120": -1.23, "O126": -1.27, "sum over the atoms from the gas": 0.19}, "gap_eV": {"r²SCAN+rVV10": 3.44, "HSE06-D3(BJ)": 4.32}, "dipole_e_Å": 0.93}, {"state": "the saddle", "is": "a saddle", "energy_eV": -1.14, "lengths_Å": {"O126–Hf59": 2.17, "Sn105–F48": 3.13, "Sn105–O120": 2.31, "Sn105–O126": 2.37, "F48–Hf59": 1.91}, "angles_deg": {"Sn105–O126–Hf59": 110, "F48–Hf59–O126": 73, "O120–Sn105–F48": 114, "O126–Sn105–F48": 50, "Hf59–F48–Sn105": 92}, "imaginary_wavenumber_per_cm": 53, "stiff_vibrations_per_cm": [1314, 1547], "bonded_neighbours_Å": {"F48": "Hf59 1.91", "Hf59": "F48 1.91, F28 2.07, F40 2.08, F14 2.13, F25 2.13, F46 2.16, O126 2.17", "Sn105": "O112 2.15, O106 2.20, O120 2.31, O126 2.37", "O120": "C121 1.26, Sn105 2.31", "O126": "C124 1.33, Hf59 2.17, Sn105 2.37"}, "bader_charges_e": {"F48": -0.69, "Hf59": 2.9, "Sn105": 1.49, "O120": -1.23, "O126": -1.27}, "gap_eV": {"r²SCAN+rVV10": 3.45, "HSE06-D3(BJ)": 4.3}, "dipole_e_Å": 0.91}, {"state": "intermediate 1", "is": "a minimum", "energy_eV": -1.69, "lengths_Å": {"O126–Hf59": 2.13, "Sn105–F48": 2.23, "Sn105–O120": 2.34, "Sn105–O126": 3.86, "F48–Hf59": 2.02}, "other_bonds_since_the_reactants": "Hf59–O120 formed"}, {"state": "the path's end", "is": "a minimum", "energy_eV": -1.78, "lengths_Å": {"O126–Hf59": 2.09, "Sn105–F48": 2.13, "Sn105–O120": 2.6, "Sn105–O126": 4.11, "F48–Hf59": 2.07}, "stiff_vibrations_per_cm": [1350, 1522], "bonded_neighbours_Å": {"F48": "Hf59 2.07, Sn105 2.13", "Hf59": "F14 2.05, F48 2.07, F25 2.09, F40 2.13, F28 2.20, F46 2.22, O126 2.09, O120 2.24", "Sn105": "O112 2.12, O106 2.16, F48 2.13", "O120": "C121 1.29, Hf59 2.24", "O126": "C124 1.28, Hf59 2.09"}, "bader_charges_e": {"F48": -0.75, "Hf59": 2.91, "Sn105": 1.51, "O120": -1.26, "O126": -1.24}, "gap_eV": {"r²SCAN+rVV10": 3.52, "HSE06-D3(BJ)": 4.35}, "dipole_e_Å": 1.44, "other_bonds_since_the_reactants": "Hf59–O120 formed"}, {"state": "the surface after the step", "is": "a minimum", "lengths_Å": {"O126–Hf59": 2.06}, "stiff_vibrations_per_cm": [1337, 1516], "bonded_neighbours_Å": {"Hf59": "O120 2.06, O126 2.06, F25 2.07, F14 2.08, F40 2.10, F28 2.11, F46 2.13", "O120": "C121 1.29, Hf59 2.06", "O126": "C124 1.29, Hf59 2.06"}, "bader_charges_e": {"Hf59": 2.88, "O120": -1.23, "O126": -1.23}, "gap_eV": {"r²SCAN+rVV10": 3.89, "HSE06-D3(BJ)": 4.72}, "band_edges_from_the_vacuum_eV": {"r²SCAN+rVV10": {"highest_filled": -6.95, "lowest_empty": -3.06}, "HSE06-D3(BJ)": {"highest_filled": -7.44, "lowest_empty": -2.72}}, "dipole_e_Å": 0.81, "other_bonds_since_the_reactants": "Hf59–O120 formed"}, {"state": "the leaving gas", "is": "a molecule of SnC₅H₇O₂F", "lengths_Å": {"Sn105–F48": 1.96}, "bonded_neighbours_Å": {"F48": "Sn105 1.96", "Sn105": "F48 1.96, O106 2.13, O112 2.13"}, "bader_charges_e": {"F48": -0.76, "Sn105": 1.44}, "homo_lumo_gap_eV": {"r²SCAN+rVV10": 3.84, "HSE06-D3(BJ)": 4.66}}]}, "structures": {"about": "Positions in Å of the reacting groups and the atoms that hold them, with the vacuum along +z. The minima and saddles are r²SCAN+rVV10's. The slab is periodic in its plane, so two bonded atoms may be printed a cell apart.", "the path's start": "F14 -1.88 12.48 15.20; F25 -4.27 9.35 15.67; F28 -4.60 12.77 14.99; F40 -1.77 9.98 16.23; F46 -3.10 10.45 13.96; F48 -4.99 11.34 17.02; Hf59 -3.45 11.25 15.90; Sn105 -1.59 10.59 19.27; O106 -3.78 10.29 19.49; C107 -4.65 11.09 19.95; C108 -6.08 10.68 19.79; C109 -4.34 12.30 20.61; C110 -3.06 12.71 20.98; C111 -2.89 13.96 21.78; O112 -1.96 12.11 20.69; H113 -6.76 11.32 20.36; H114 -6.20 9.65 20.11; H115 -6.34 10.73 18.73; H116 -5.17 12.91 20.94; H117 -2.34 13.72 22.70; H118 -3.83 14.43 22.04; H119 -2.27 14.66 21.22; O120 0.05 12.07 18.65; C121 -0.06 13.32 18.53; C122 1.20 14.14 18.58; C123 -1.29 13.99 18.33; C124 -2.43 13.40 17.86; C125 -3.59 14.24 17.45; O126 -2.54 12.09 17.67; H127 2.06 13.51 18.39; H128 1.29 14.56 19.59; H129 1.16 14.97 17.88; H130 -1.29 15.07 18.38; H131 -3.58 15.21 17.96; H132 -4.54 13.73 17.64; H133 -3.53 14.47 16.38", "the saddle": "F14 -1.83 12.44 15.19; F25 -4.37 9.37 15.58; F28 -4.68 12.63 15.14; F40 -1.74 10.01 16.28; F46 -3.03 10.41 13.99; F48 -4.39 10.76 17.52; Hf59 -3.39 11.23 15.96; Sn105 -1.90 11.20 19.36; O106 -3.87 11.84 20.10; C107 -4.24 12.95 20.61; C108 -5.72 13.17 20.67; C109 -3.36 13.91 21.14; C110 -1.98 13.75 21.20; C111 -1.13 14.78 21.88; O112 -1.32 12.76 20.71; H113 -5.97 14.18 21.00; H114 -6.16 12.45 21.35; H115 -6.14 12.98 19.68; H116 -3.78 14.80 21.56; H117 -0.50 14.30 22.63; H118 -1.73 15.57 22.34; H119 -0.47 15.23 21.14; O120 -0.13 12.24 18.29; C121 -0.08 13.49 18.17; C122 1.27 14.14 18.12; C123 -1.25 14.31 18.08; C124 -2.47 13.82 17.70; C125 -3.62 14.71 17.39; O126 -2.71 12.52 17.56; H127 1.93 13.53 17.51; H128 1.68 14.14 19.13; H129 1.24 15.16 17.74; H130 -1.13 15.38 18.11; H131 -3.42 15.74 17.67; H132 -4.52 14.34 17.89; H133 -3.81 14.70 16.32", "the path's end": "F14 -1.86 12.45 15.23; F25 -4.51 9.61 15.65; F28 -4.70 12.41 14.96; F40 -1.78 9.69 16.16; F46 -2.95 10.39 14.07; F48 -3.75 10.26 17.86; Hf59 -3.25 11.22 16.10; Sn105 -2.26 9.75 19.31; O106 -4.08 9.02 20.21; C107 -5.10 9.74 20.47; C108 -6.41 9.01 20.52; C109 -5.07 11.12 20.72; C110 -3.93 11.91 20.72; C111 -4.00 13.32 21.21; O112 -2.75 11.53 20.35; H113 -7.20 9.59 20.98; H114 -6.28 8.05 21.02; H115 -6.70 8.79 19.48; H116 -6.00 11.59 20.98; H117 -3.52 13.37 22.19; H118 -5.02 13.68 21.30; H119 -3.43 13.97 20.54; O120 -1.68 11.65 17.63; C121 -1.27 12.81 18.04; C122 0.11 12.83 18.62; C123 -2.05 13.95 18.01; C124 -3.42 13.89 17.69; C125 -4.30 15.07 17.91; O126 -3.97 12.84 17.22; H127 0.80 12.35 17.93; H128 0.12 12.23 19.54; H129 0.44 13.84 18.84; H130 -1.63 14.88 18.35; H131 -3.88 15.78 18.61; H132 -5.29 14.73 18.23; H133 -4.43 15.59 16.95", "the deeper bound state": "F14 9.91 0.67 15.21; F17 3.07 -5.86 16.43; F25 7.54 -2.46 15.67; F28 7.20 1.00 15.06; F40 10.04 -1.82 16.15; F46 8.70 -1.38 13.92; F48 4.63 -3.54 16.33; Hf53 3.76 -2.56 14.68; Hf59 8.37 -0.56 15.84; Sn105 4.12 -4.54 18.16; O106 6.03 -3.65 18.70; C107 7.21 -4.15 18.56; C108 8.36 -3.22 18.80; C109 7.48 -5.48 18.24; C110 6.54 -6.48 18.02; C111 6.97 -7.90 17.88; O112 5.27 -6.29 17.98; H113 8.93 -3.11 17.88; H114 9.04 -3.63 19.54; H115 7.99 -2.25 19.13; H116 8.53 -5.76 18.16; H117 6.31 -8.42 17.19; H118 6.89 -8.38 18.86; H119 8.00 -7.98 17.53; O120 9.08 0.19 17.62; C121 8.57 0.60 18.73; C122 9.54 1.24 19.67; C123 7.23 0.48 19.04; C124 6.31 -0.11 18.16; C125 4.88 -0.27 18.52; O126 6.66 -0.57 17.02; H127 10.35 0.53 19.87; H128 9.07 1.54 20.60; H129 9.99 2.10 19.18; H130 6.87 0.84 19.99; H131 4.71 -1.33 18.73; H132 4.25 -0.02 17.67; H133 4.60 0.31 19.40"}, "notes_on_the_results": {"doubts": ["Off the path, the search met a minimum at -2.42 eV in r²SCAN+rVV10, in which bonds have already changed (Sn105–O120 parted). So there may be an easier way, and no value counts from it.", "This path leaves the surface 0.58 eV above its lowest form, so its reaction energy, and any rise to its products, overstate what the exchange has to cost from this start.", "The gas binds more strongly once one of its Sn–O bonds has opened, which the adsorption energy doesn't count."]}, "run_times": ["search for a molecule's low forms with the learned potential OrbMol-v2, 2 runs (16 to 29 atoms): 108 to 932 s each on 8 vCPUs (AMD EPYC).", "search for the step's paths with the learned potential PET-MAD and D3(BJ) (133 atoms): 11,633 s on 16 vCPUs (AMD EPYC).", "r²SCAN+rVV10 relaxation, with the learned potential PET-MAD choosing the steps, 13 runs (104 to 133 atoms): 48 to 462 s each on 16 vCPUs (AMD EPYC, AMD EPYC 9755, Intel Xeon, Intel Xeon 6975P-C).", "r²SCAN+rVV10 single point, with a search for lower electronic states, 17 runs (104 to 133 atoms): 124 to 680 s each on 16 vCPUs (AMD EPYC, AMD EPYC 9755, Intel Xeon, Intel Xeon 6975P-C).", "r²SCAN+rVV10 relaxation of a molecule in the DFT code, with the learned potential PET-MAD choosing the steps, 2 runs (29 atoms): 73 to 370 s each on 16 vCPUs (AMD EPYC).", "r²SCAN+rVV10 single point of a molecule in the DFT code, with a search for lower electronic states, 2 runs (29 atoms): 47 s each on 16 vCPUs (AMD EPYC).", "r²SCAN+rVV10 search for saddles and their ends in the DFT code, with the learned potential PET-MAD choosing the steps (133 atoms): 2,323 s on 16 vCPUs (Intel Xeon).", "r²SCAN+rVV10 relaxation of a molecule in the DFT code, with the learned potential PET-MAD choosing the steps, 2 runs (16 atoms): 48 to 56 s each on 8 vCPUs (AMD EPYC).", "r²SCAN+rVV10 single point of a molecule in the DFT code, with a search for lower electronic states, 3 runs (16 atoms): 50 to 54 s each on 8 vCPUs (AMD EPYC).", "rev-vdW-DF2 single point of a molecule in the DFT code, with a search for lower electronic states, 2 runs (29 atoms): 32 to 41 s each on 16 vCPUs (AMD EPYC).", "RPBE single point of a molecule in the DFT code, with a search for lower electronic states, 2 runs (29 atoms): 17 to 22 s each on 16 vCPUs (AMD EPYC, Intel Xeon).", "HSE06-D3(BJ) single point of a molecule in the DFT code, with a search for lower electronic states, 4 runs (16 to 29 atoms): 10 to 19 s each on one H200.", "ωB97M-V single point of a molecule in the DFT code, with a search for lower electronic states, 2 runs (16 to 29 atoms): 19 to 26 s each on one H100.", "rev-vdW-DF2 single point of a molecule in the DFT code, with a search for lower electronic states, 2 runs (16 atoms): 34 to 44 s each on 8 vCPUs (AMD EPYC).", "RPBE single point of a molecule in the DFT code, with a search for lower electronic states, 2 runs (16 atoms): 20 to 27 s each on 8 vCPUs (AMD EPYC).", "rev-vdW-DF2 single point, with a search for lower electronic states, 5 runs (104 to 133 atoms): 63 to 158 s each on 16 vCPUs (AMD EPYC, AMD EPYC 9755).", "RPBE single point, with a search for lower electronic states, 5 runs (104 to 133 atoms): 57 to 130 s each on 16 vCPUs (AMD EPYC, AMD EPYC 9755, Intel Xeon).", "HSE06-D3(BJ) single point, with a search for lower electronic states, 5 runs (104 to 133 atoms): 24 to 33 s each on one H100.", "ωB97M-V single point, with a search for lower electronic states, 5 runs (104 to 133 atoms): 55 to 77 s each on one H100.", "rev-vdW-DF2 single points on 4 structures in the DFT code, with a search for lower electronic states (133 atoms): 463 s on 16 vCPUs (AMD EPYC 9755).", "RPBE single points on 4 structures in the DFT code, with a search for lower electronic states (133 atoms): 427 s on 16 vCPUs (AMD EPYC 9755).", "HSE06-D3(BJ) single points on 4 structures in the DFT code, with a search for lower electronic states (133 atoms): 106 s on one H100.", "ωB97M-V single points on 4 structures in the DFT code, with a search for lower electronic states (133 atoms): 246 s on one H100.", "r²SCAN+rVV10 force constants by finite differences in the DFT code, 7 runs (29 to 133 atoms): 400 to 1,961 s each on 16 vCPUs (AMD EPYC, AMD EPYC 9755, Intel Xeon, Intel Xeon 6975P-C).", "r²SCAN+rVV10 force constants by finite differences in the DFT code (16 atoms): 155 s on 8 vCPUs (AMD EPYC).", "search for bound states with the learned potential PET-MAD and D3(BJ) (133 atoms): 1,039 s on 16 vCPUs (AMD EPYC).", "search for low forms with the learned potential PET-MAD and D3(BJ), 3 runs (99 to 117 atoms): 2,817 to 4,129 s each on 16 vCPUs (AMD EPYC).", "search for low forms with the learned potential PET-MAD and D3(BJ) (104 atoms): 1,740 s on 32 vCPUs (AMD EPYC).", "r²SCAN+rVV10 relaxation of a molecule in the DFT code, with the learned potential OrbMol-v2 choosing the steps, 2 runs (16 to 29 atoms): 28 to 823 s each on 16 vCPUs (AMD EPYC).", "ωB97M-V single point of a molecule in the DFT code, with a search for lower electronic states, 2 runs (16 to 29 atoms): 23 to 29 s each on one H200."]}